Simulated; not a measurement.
{"formula": "Mg2Co3P", "space_group": "P6_3/mmc", "property": "Bader charges", "method": {"name": "r²SCAN, with Bader's analysis of the density", "program": "our DFT code", "known_error": "In our tests on over 100 crystals, our DFT code's and VASP's mean charges of an element differed by 0.01 e in the median, and by about 0.3 e at most, in perchlorates, where our DFT code's match a calculation with all the electrons."}, "notes": ["A Bader charge is not an oxidation state: in a salt it's usually smaller, and in an alloy it also counts how the atoms share the space.", "Our own script averages the atoms' charges, and gives any maximum of the density on a bond between two like atoms of a non-metal or metalloid to those atoms.", "Electrons between the atoms, as in an electride, count as an atom's unless the density has a maximum there.", "The remaining notes are on the crystal's structure and ground state.", "r²SCAN puts the magnetic metals Cr, Fe and Co too low in energy beside many of their compounds, so one that has been made can seem unstable, most of all where that element is among its competing phases.", "r²SCAN can give a metal moments that are too large, or that the real one lacks, and can choose the wrong order."], "values": {"mean_charges_e": {"Mg": 1.6, "Co": -0.66, "P": -1.24}, "mean_basin_volumes_Å3": {"Mg": 5.4, "Co": 16.0, "P": 18.9}}, "structure": {"cell": {"a": 4.876, "c": 7.546}, "sites": [["Mg", "4f", "1/3", "2/3", 0.0647], ["Co", "6h", 0.8292, 0.6584, 0.25], ["P", "2a", 0, 0, 0]], "relaxed_in": "r²SCAN", "starting_structure": "a calculated one from the Open Quantum Materials Database"}, "ground_state": {"method": "r²SCAN", "program": "our DFT code", "energy_above_hull_meV_per_atom": 71, "magnetic_order": "antiferromagnetic"}, "run_times": {"this_property": ["Our DFT code, r²SCAN single point with Bader charges (12 atoms, 700 k-points, spin-polarised): 31 s on 16 vCPUs (AMD EPYC)."]}}